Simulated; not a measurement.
{"formula": "Si3N4", "space_group": "P31c", "property": "a dopant's or impurity's charge states, levels and formation energy", "of": {"defect": "interstitial As"}, "series": ["Guests between the atoms in Si3N4 (P31c)", "As between the atoms in different crystals"], "results": {"r²SCAN": {"method": {"name": "r²SCAN supercell at one k-point, searched from several starting structures in PBEsol, corrected for its size, and set against HSE06's band edges, with the energies of the states that are stable or nearly so from a larger supercell of 168 atoms", "program": "VASP 6.6.1 for the supercells and the alignment of the band edges, and our DFT code for the host's permittivities, gap in HSE06 and competing phases, with our own scripts for the search, the relaxations and the size correction", "known_error": "As it's run here, against 10 measured levels of interstitials (all in Si or Ge), this method was 0.08 eV off on average, or 7% of the gap (18% at worst), where guessing mid-gap is 27% off. Any that it didn't find in the gap (2) count as at its edge. That passed our mark. The tests of the method as it's run here weren't blind: the calculation, and our rules for which values count, were refined after results on those cases had been seen, though nothing was fitted to them. Formation energies were checked only for 8 interstitial 3d metals in Si, and were 0.43 eV (16%) from measured ones on average, and mostly too low.", "formation_energies": "They are VASP's, all lowered by 0.02 eV, which is our DFT code's difference from it on single points at a charge of 0, each with its own elements. That is because VASP's PAW files here are lighter."}, "values": {"host_band_gap_in_HSE06_eV": 6.13, "stable_charges": [3, 2, 1, 0, -1, -2, -3], "further_charges_may_be_stable": true, "transition_levels": [{"charges": "+3/+2", "above_valence_band_eV": 0.84, "below_conduction_band_eV": 5.29}, {"charges": "+2/+1", "above_valence_band_eV": 2.14, "below_conduction_band_eV": 3.99}, {"charges": "+1/0", "above_valence_band_eV": 2.75, "below_conduction_band_eV": 3.38}, {"charges": "0/-1", "above_valence_band_eV": 3.54, "below_conduction_band_eV": 2.59}, {"charges": "-1/-2", "above_valence_band_eV": 4.96, "below_conduction_band_eV": 1.17}, {"charges": "-2/-3", "above_valence_band_eV": 5.23, "below_conduction_band_eV": 0.9}], "formation_energy_with_fermi_level_at_valence_band_top_eV": {"+3": 0.0, "+2": 0.83, "+1": 2.98, "0": 5.73, "-1": 9.27, "-2": 14.23, "-3": 19.47, "-4": 26.12, "-5": 32.53}, "formation_energy_with_fermi_level_in_mid_gap_eV": 5.73, "growth_for_these_energies": {"favours_the_defect": "most", "chemical_potentials_from_elements_at_0_K_eV": {"As": 0.0}, "in_equilibrium_with": ["elemental As"]}, "unpaired_electrons": {"+3": 0, "+2": 1, "+1": 0, "0": 1, "-1": 0, "-2": 1, "-3": 0}, "capture_of_a_carrier": {"charge_before": 1, "captures": "electron", "zero_phonon_line_eV": 3.38, "relaxation_energy_eV": 1.38, "mean_phonon_energy_meV": 63, "huang_rhys_factor": 22.0, "classical_barrier_to_nonradiative_capture_eV": 0.73, "emission_peak_if_radiative_eV": 2.0, "emission_width_at_300_K_eV": 0.76}}, "bader_charges": {"method": "Bader's partition of r²SCAN's density in our DFT code, on VASP's structures and spins, in units of e. They are usually much smaller than formal charges.", "by_the_cell's_charge": {"+3": {"guest": 1.31, "nearest_neighbours": [{"element": "N", "count": 1, "mean_charge": -2.14, "in_the_perfect_crystal": -2.41}]}, "+2": {"guest": 0.93, "nearest_neighbours": [{"element": "N", "count": 2, "mean_charge": -2.19, "in_the_perfect_crystal": -2.41}]}, "+1": {"guest": 0.41, "nearest_neighbours": [{"element": "N", "count": 2, "mean_charge": -2.22, "in_the_perfect_crystal": -2.41}]}, "0": {"guest": -0.06, "nearest_neighbours": [{"element": "N", "count": 1, "mean_charge": -2.25, "in_the_perfect_crystal": -2.41}]}, "−1": {"guest": -0.51, "nearest_neighbours": [{"element": "N", "count": 1, "mean_charge": -2.27, "in_the_perfect_crystal": -2.41}]}, "−2": {"guest": -1.03, "nearest_neighbours": [{"element": "Si", "count": 3, "mean_charge": 3.04, "in_the_perfect_crystal": 3.21}, {"element": "N", "count": 8, "mean_charge": -2.41, "in_the_perfect_crystal": -2.41}]}, "−3": {"guest": -1.61, "nearest_neighbours": [{"element": "Si", "count": 3, "mean_charge": 2.99, "in_the_perfect_crystal": 3.21}, {"element": "N", "count": 4, "mean_charge": -2.41, "in_the_perfect_crystal": -2.41}]}}}, "second_code": {"method": "Our DFT code repeated the stable states in r²SCAN as single points on VASP's structures and spins, with its own PAW files and its own energies of the elements. It then searched each for a lower electronic state, with the spin free and the atoms held. The structures, the band edges, any change in a larger supercell and any hydrogen-like estimate are taken from the first calculation, so those aren't checked.", "levels_above_valence_band": {"(+3/+2)": {"VASP_eV": 0.84, "dft_eV": 0.86, "difference_as_percent_of_the_gap": 0.3}, "(+2/+1)": {"VASP_eV": 2.14, "dft_eV": 2.14, "difference_as_percent_of_the_gap": 0.0}, "(+1/0)": {"VASP_eV": 2.75, "dft_eV": 2.76, "difference_as_percent_of_the_gap": 0.1}, "(0/−1)": {"VASP_eV": 3.54, "dft_eV": 3.53, "difference_as_percent_of_the_gap": -0.2}, "(−1/−2)": {"VASP_eV": 4.96, "dft_eV": 4.95, "difference_as_percent_of_the_gap": -0.3}, "(−2/−3)": {"VASP_eV": 5.23, "dft_eV": 5.19, "difference_as_percent_of_the_gap": -0.7}}, "formation_energy_from_the_elements_in_mid_gap": {"VASP_eV": 5.75, "dft_eV": 5.73, "difference_as_percent": -0.3}, "search_by_charge": {"+3": "It found no state more than 0.05 eV lower.", "+2": "It found no state more than 0.05 eV lower.", "+1": "It found no state more than 0.05 eV lower.", "0": "It found no state more than 0.05 eV lower.", "−1": "It found no state more than 0.05 eV lower.", "−2": "It found no state more than 0.05 eV lower.", "−3": "It found no state more than 0.05 eV lower."}}, "g0w0": {"method": "Our DFT code ran G₀W₀ from r²SCAN, without spin–orbit coupling, on the host's own cell, with a k-mesh of 3×2×2, and on the defect's closed shells, with the supercell's 84 sites and one k-point. A closed shell's quasiparticle gives the level with the atoms held, and our own code corrects that for the cell's size, taking its charge as a point. VASP's energy of the relaxation that follows is added where an electron leaves, and subtracted where one arrives. A level that takes several electrons at once is the mean of its steps. These levels weren't converged in the cell's size or checked against measurements, and a d or f level can depend strongly on the functional from which G₀W₀ starts.", "host's_gap_eV": 6.94, "levels": {"(+3/+2)": {"r²SCAN's_level_as_percent_of_HSE06's_gap": 14, "G₀W₀'s_level_above_its_valence_band_eV": 1.0, "as_percent_of_its_gap": 14, "steps": [{"from_charge": 3, "to_charge": 2, "G₀W₀'s_level_with_the_atoms_held_eV": 1.81, "r²SCAN's_relaxation_energy_eV": 0.8, "change_in_a_larger_supercell_eV": -0.01}]}, "(+2/+1)": {"r²SCAN's_level_as_percent_of_HSE06's_gap": 35, "G₀W₀'s_level_above_its_valence_band_eV": 2.29, "as_percent_of_its_gap": 33, "steps": [{"from_charge": 1, "to_charge": 2, "G₀W₀'s_level_with_the_atoms_held_eV": 1.4, "r²SCAN's_relaxation_energy_eV": 0.92, "change_in_a_larger_supercell_eV": -0.03}]}, "(+1/0)": {"r²SCAN's_level_as_percent_of_HSE06's_gap": 45, "G₀W₀'s_level_above_its_valence_band_eV": 3.06, "as_percent_of_its_gap": 44, "steps": [{"from_charge": 1, "to_charge": 0, "G₀W₀'s_level_with_the_atoms_held_eV": 4.42, "r²SCAN's_relaxation_energy_eV": 1.38, "change_in_a_larger_supercell_eV": 0.03}]}, "(0/−1)": {"r²SCAN's_level_as_percent_of_HSE06's_gap": 58, "G₀W₀'s_level_above_its_valence_band_eV": 3.79, "as_percent_of_its_gap": 55, "steps": [{"from_charge": -1, "to_charge": 0, "G₀W₀'s_level_with_the_atoms_held_eV": 2.7, "r²SCAN's_relaxation_energy_eV": 1.04, "change_in_a_larger_supercell_eV": 0.05}]}, "(−1/−2)": {"r²SCAN's_level_as_percent_of_HSE06's_gap": 81, "G₀W₀'s_level_above_its_valence_band_eV": 5.37, "as_percent_of_its_gap": 77, "steps": [{"from_charge": -1, "to_charge": -2, "G₀W₀'s_level_with_the_atoms_held_eV": 6.91, "r²SCAN's_relaxation_energy_eV": 1.55, "change_in_a_larger_supercell_eV": 0.01}]}, "(−2/−3)": {"r²SCAN's_level_as_percent_of_HSE06's_gap": 85, "G₀W₀'s_level_above_its_valence_band_eV": 5.55, "as_percent_of_its_gap": 80, "steps": [{"from_charge": -3, "to_charge": -2, "G₀W₀'s_level_with_the_atoms_held_eV": 4.43, "r²SCAN's_relaxation_energy_eV": 1.1, "change_in_a_larger_supercell_eV": 0.02}]}}}}, "HSE06": {"method": {"name": "HSE06 supercell at one k-point, with the atoms relaxed from where r²SCAN left them after a search in PBEsol, and also from where the other hybrid did, and corrected for its size, with r²SCAN's changes of energy in a larger supercell of 168 atoms", "program": "Our DFT code, after the semilocal runs in VASP 6.6.1, with our own scripts for the search, the relaxations and the size correction", "known_error": "As it's run here, against 9 measured levels of interstitials (all in Si or Ge), this method was 0.13 eV off on average, or 12% of the gap (28% at worst), where guessing mid-gap is 26% off. Any that it didn't find in the gap (2) count as at its edge. That missed our pass mark, since it lacked over a fifth of the levels. It gave no value for 1 more. The tests of the method as it's run here weren't blind: the calculation, and our rules for which values count, were refined after results on those cases had been seen, though nothing was fitted to them."}, "values": {"host_band_gap_eV": 6.13, "stable_charges": [3, 2, 1, 0, -1, -2, -3], "further_charges_may_be_stable": true, "transition_levels": [{"charges": "+3/+2", "above_valence_band_eV": 0.71, "below_conduction_band_eV": 5.42}, {"charges": "+2/+1", "above_valence_band_eV": 1.99, "below_conduction_band_eV": 4.14}, {"charges": "+1/0", "above_valence_band_eV": 2.71, "below_conduction_band_eV": 3.42}, {"charges": "0/-1", "above_valence_band_eV": 3.41, "below_conduction_band_eV": 2.73}, {"charges": "-1/-2", "above_valence_band_eV": 4.94, "below_conduction_band_eV": 1.19}, {"charges": "-2/-3", "above_valence_band_eV": 5.06, "below_conduction_band_eV": 1.07}], "capture_of_a_carrier": {"charge_before": -1, "captures": "hole", "zero_phonon_line_eV": 3.41, "relaxation_energy_eV": 1.12, "mean_phonon_energy_meV": 67, "huang_rhys_factor": 16.7, "classical_barrier_to_nonradiative_capture_eV": 1.16, "emission_peak_if_radiative_eV": 2.28, "emission_width_at_300_K_eV": 0.7}}}, "DD-RSH-CAM": {"method": {"name": "DD-RSH-CAM supercell at one k-point, with the atoms relaxed from where r²SCAN left them after a search in PBEsol, and corrected for its size, with r²SCAN's changes of energy in a larger supercell of 168 atoms", "program": "Our DFT code, after the semilocal runs in VASP 6.6.1, with our own scripts for the search, the relaxations and the size correction", "known_error": "As it's run here, against 9 measured levels of interstitials (all in Si or Ge), this method was 0.23 eV off on average, or 20% of the gap (54% at worst), and mostly too high, where guessing mid-gap is 26% off. Any that it didn't find in the gap (2) count as at its edge. That missed our pass mark, since it lacked over a fifth of the levels. It gave no value for 1 more. The tests of the method as it's run here weren't blind: the calculation, and our rules for which values count, were refined after results on those cases had been seen, though nothing was fitted to them."}, "values": {"host_band_gap_eV": 7.26, "stable_charges": [3, 2, 1, 0, -1, -2, -3, -5], "further_charges_may_be_stable": true, "transition_levels": [{"charges": "+3/+2", "above_valence_band_eV": 1.21, "below_conduction_band_eV": 6.05}, {"charges": "+2/+1", "above_valence_band_eV": 2.64, "below_conduction_band_eV": 4.62}, {"charges": "+1/0", "above_valence_band_eV": 3.32, "below_conduction_band_eV": 3.94}, {"charges": "0/-1", "above_valence_band_eV": 4.11, "below_conduction_band_eV": 3.15}, {"charges": "-1/-2", "above_valence_band_eV": 5.68, "below_conduction_band_eV": 1.58}, {"charges": "-2/-3", "above_valence_band_eV": 5.8, "below_conduction_band_eV": 1.46}, {"charges": "-3/-5", "above_valence_band_eV": 7.14, "below_conduction_band_eV": 0.12}], "capture_of_a_carrier": {"charge_before": 1, "captures": "electron", "zero_phonon_line_eV": 3.94, "relaxation_energy_eV": 1.55, "mean_phonon_energy_meV": 64, "huang_rhys_factor": 24.3, "classical_barrier_to_nonradiative_capture_eV": 0.93, "emission_peak_if_radiative_eV": 2.4, "emission_width_at_300_K_eV": 0.8}}}}, "agreement": "The functionals r²SCAN, HSE06 and DD-RSH-CAM agree that this defect can turn positive (a donor level) or negative (an acceptor level), but not on its charges: in r²SCAN and HSE06 it is stable at a charge of +3, +2, +1, 0, −1, −2 and −3; in DD-RSH-CAM at +3, +2, +1, 0, −1, −2, −3 and −5. A level counts here however deep it is, and needn't dope the crystal. Further charges may be stable in each. Of the levels that can be compared, (+3/+2) differs most: r²SCAN, HSE06 and DD-RSH-CAM put it 14%, 12% and 17% of the way up their gaps, and differ by 5% of the gap. These results aren't independent: the hybrids start from r²SCAN's structures and spins, or from each other's, and try no other charge, and r²SCAN takes HSE06's band edges.", "formation_energy_from_the_elements_in_mid_gap": {"about": "The guest comes from its element at 0 K, and any atom that it replaces returns to its own, so no compound limits their chemical potentials. The Fermi level is in the middle of HSE06's gap, and each method has its own lowest charge there. The elements have r²SCAN's structures and magnetic orders in each method, but for weak moments and moves worth under 0.05 eV, and any change that r²SCAN found in a larger supercell is added in each. Unless it's noted otherwise, the r²SCAN and rev-vdW-DF2 values are VASP's, shifted by our DFT code's difference from it on single points in r²SCAN. The HSE06 value comes from the same code and supercells as its levels, with no dispersion forces. The rev-vdW-DF2 value comes from single points in VASP on r²SCAN's structures and spins, at each charge within 0.5 eV of the lowest in r²SCAN. HSE06's and rev-vdW-DF2's formation energies haven't been checked against measurements.", "r²SCAN": {"program": "VASP, shifted towards our DFT code", "charge": 0, "energy_eV": 5.73}, "HSE06": {"program": "our DFT code", "charge": 0, "energy_eV": 5.66, "by_charge_with_fermi_level_at_valence_band_top_eV": {"+3": 0.25, "+2": 0.96, "+1": 2.95, "0": 5.66, "−1": 9.07, "−2": 14.0, "−3": 19.06}}, "rev-vdW-DF2": {"program": "VASP, shifted towards our DFT code", "charge": 0, "energy_eV": 5.21}, "agreement": {"on_the_sign": "they agree", "spread_eV": 0.52, "spread_as_percent_of_the_mean_size": 9}}, "explaining_quantities": {"about": "These are for the first supercell, and the charges that came out stable, except those whose energy is only an estimate. Each functional relaxes from the last one's structure, and stops once it's predicted to gain under 8 meV more (16 in r²SCAN, after its first step), so distances may be a few hundredths of an Å off its own minimum, or still the last one's. One k-point can split bonds that should be equal, by as much as 6% for a soft centre in a narrow gap, and so a splitting of that size doesn't show a real distortion. A guest's move off its site may be false too. Orbitals are Kohn–Sham ones at the supercell's one k-point, which misses the band edges, and count from that functional's own valence-band top with no correction for the cell's charge, so they aren't transition levels. The nearest atoms needn't all be bonded.", "host_band_edges_on_r²SCAN's_structure_with_the_mean_potentials_aligned": {"r²SCAN": {"valence_band_top_eV": 0.0, "conduction_band_bottom_eV": 5.33}, "HSE06": {"valence_band_top_eV": -0.71, "conduction_band_bottom_eV": 5.42}}, "host_static_permittivity_in_r²SCAN_principal_values": [7.6, 7.8, 7.8], "r²SCAN": {"moments_and_shares": "within VASP's atomic spheres", "by_charge": {"+3": {"nearest_atoms_Å": {"N": [2.0, 2.46, 2.56, 2.64]}, "largest_move_of_a_host_atom_Å": 0.15, "the_cell's_moment_μB": 0, "highest_filled_orbital": {"eV": -0.24, "percent_on_the_guest": 0}, "lowest_empty_orbital": {"eV": 1.58, "percent_on_the_guest": 59}}, "+2": {"nearest_atoms_Å": {"N": [1.98, 2.23, 2.71], "Si": [2.77]}, "largest_move_of_a_host_atom_Å": 0.2, "the_cell's_moment_μB": 1, "moment_on_the_guest_μB": 0.42, "highest_filled_orbital": {"eV": 1.06, "percent_on_the_guest": 56}, "lowest_empty_orbital": {"eV": 2.47, "percent_on_the_guest": 62}}, "+1": {"nearest_atoms_Å": {"N": [2.0, 2.24, 2.71], "Si": [2.54]}, "largest_move_of_a_host_atom_Å": 0.19, "the_cell's_moment_μB": 0, "highest_filled_orbital": {"eV": 1.68, "percent_on_the_guest": 54}, "lowest_empty_orbital": {"eV": 3.16, "percent_on_the_guest": 58}}, "0": {"nearest_atoms_Å": {"N": [2.01, 2.76, 2.82], "Si": [2.55]}, "largest_move_of_a_host_atom_Å": 0.24, "the_cell's_moment_μB": 1, "moment_on_the_guest_μB": 0.39, "highest_filled_orbital": {"eV": 2.02, "percent_on_the_guest": 53}, "lowest_empty_orbital": {"eV": 3.25, "percent_on_the_guest": 62}}, "-1": {"nearest_atoms_Å": {"N": [2.03], "Si": [2.64, 2.64, 2.65]}, "largest_move_of_a_host_atom_Å": 0.24, "the_cell's_moment_μB": 0, "highest_filled_orbital": {"eV": 2.0, "percent_on_the_guest": 51}, "lowest_empty_orbital": {"eV": 4.81, "percent_on_the_guest": 47}}, "-2": {"nearest_atoms_Å": {"Si": [2.54, 2.54, 2.54], "N": [2.55, 2.88, 2.88, 2.88, 2.88, 2.88, 2.89, 3.1, 3.1]}, "largest_move_of_a_host_atom_Å": 0.27, "the_cell's_moment_μB": 1, "moment_on_the_guest_μB": 0.37, "highest_filled_orbital": {"eV": 2.84, "percent_on_the_guest": 58}, "lowest_empty_orbital": {"eV": 4.19, "percent_on_the_guest": 57}}, "-3": {"nearest_atoms_Å": {"Si": [2.3, 2.34, 2.47], "N": [2.72, 2.75, 2.78, 2.79]}, "largest_move_of_a_host_atom_Å": 0.71, "the_cell's_moment_μB": 0, "highest_filled_orbital": {"eV": 2.78, "percent_on_the_guest": 55}, "lowest_empty_orbital": {"eV": 5.04, "percent_on_the_guest": 11}}}}, "HSE06": {"moments_and_shares": "Hirshfeld's and Voronoi's, in our DFT code", "by_charge": {"+3": {"nearest_atoms_Å": {"N": [1.97, 2.43, 2.54, 2.62]}, "largest_move_of_a_host_atom_Å": 0.18, "the_cell's_moment_μB": 0, "highest_filled_orbital": {"eV": -0.23, "percent_on_the_guest": 0}, "lowest_empty_orbital": {"eV": 2.56, "percent_on_the_guest": 49}}, "+2": {"nearest_atoms_Å": {"N": [1.96, 2.2, 2.7], "Si": [2.76]}, "largest_move_of_a_host_atom_Å": 0.23, "the_cell's_moment_μB": 1, "moment_on_the_guest_μB": 0.56, "highest_filled_orbital": {"eV": 1.28, "percent_on_the_guest": 48}, "lowest_empty_orbital": {"eV": 3.32, "percent_on_the_guest": 51}}, "+1": {"nearest_atoms_Å": {"N": [1.99, 2.21, 2.71], "Si": [2.56]}, "largest_move_of_a_host_atom_Å": 0.22, "the_cell's_moment_μB": 0, "highest_filled_orbital": {"eV": 1.89, "percent_on_the_guest": 46}, "lowest_empty_orbital": {"eV": 4.21, "percent_on_the_guest": 44}}, "0": {"nearest_atoms_Å": {"N": [1.99, 2.76, 2.84], "Si": [2.56]}, "largest_move_of_a_host_atom_Å": 0.24, "the_cell's_moment_μB": 1, "moment_on_the_guest_μB": 0.55, "highest_filled_orbital": {"eV": 2.19, "percent_on_the_guest": 45}, "lowest_empty_orbital": {"eV": 4.04, "percent_on_the_guest": 50}}, "-1": {"nearest_atoms_Å": {"N": [2.02], "Si": [2.64, 2.64, 2.65]}, "largest_move_of_a_host_atom_Å": 0.24, "the_cell's_moment_μB": 0, "highest_filled_orbital": {"eV": 2.18, "percent_on_the_guest": 43}, "lowest_empty_orbital": {"eV": 5.76, "percent_on_the_guest": 35}}, "-2": {"nearest_atoms_Å": {"Si": [2.54, 2.54, 2.54], "N": [2.54, 2.88, 2.88, 2.88, 2.89, 2.89, 2.89, 3.1, 3.1]}, "largest_move_of_a_host_atom_Å": 0.28, "the_cell's_moment_μB": 1, "moment_on_the_guest_μB": 0.54, "highest_filled_orbital": {"eV": 3.04, "percent_on_the_guest": 52}, "lowest_empty_orbital": {"eV": 4.95, "percent_on_the_guest": 47}}, "-3": {"nearest_atoms_Å": {"Si": [2.28, 2.33, 2.47], "N": [2.7, 2.74, 2.78, 2.79]}, "largest_move_of_a_host_atom_Å": 0.71, "the_cell's_moment_μB": 0, "highest_filled_orbital": {"eV": 2.98, "percent_on_the_guest": 48}, "lowest_empty_orbital": {"eV": 5.86, "percent_on_the_guest": 9}}}}, "DD-RSH-CAM": {"moments_and_shares": "Hirshfeld's and Voronoi's, in our DFT code", "by_charge": {"+3": {"nearest_atoms_Å": {"N": [1.92, 2.4, 2.57, 2.67]}, "largest_move_of_a_host_atom_Å": 0.19, "the_cell's_moment_μB": 0, "highest_filled_orbital": {"eV": -0.23, "percent_on_the_guest": 0}, "lowest_empty_orbital": {"eV": 3.44, "percent_on_the_guest": 50}}, "+2": {"nearest_atoms_Å": {"N": [1.93, 2.17, 2.72], "Si": [2.75]}, "largest_move_of_a_host_atom_Å": 0.24, "the_cell's_moment_μB": 1, "moment_on_the_guest_μB": 0.56, "highest_filled_orbital": {"eV": 1.36, "percent_on_the_guest": 49}, "lowest_empty_orbital": {"eV": 4.42, "percent_on_the_guest": 51}}, "+1": {"nearest_atoms_Å": {"N": [1.97, 2.21, 2.72], "Si": [2.57]}, "largest_move_of_a_host_atom_Å": 0.23, "the_cell's_moment_μB": 0, "highest_filled_orbital": {"eV": 2.1, "percent_on_the_guest": 48}, "lowest_empty_orbital": {"eV": 5.34, "percent_on_the_guest": 44}}, "0": {"nearest_atoms_Å": {"N": [1.98, 2.78], "Si": [2.57, 2.83]}, "largest_move_of_a_host_atom_Å": 0.24, "the_cell's_moment_μB": 1, "moment_on_the_guest_μB": 0.57, "highest_filled_orbital": {"eV": 2.46, "percent_on_the_guest": 46}, "lowest_empty_orbital": {"eV": 5.2, "percent_on_the_guest": 50}}, "-1": {"nearest_atoms_Å": {"N": [2.01], "Si": [2.65, 2.66, 2.66]}, "largest_move_of_a_host_atom_Å": 0.23, "the_cell's_moment_μB": 0, "highest_filled_orbital": {"eV": 2.45, "percent_on_the_guest": 44}, "lowest_empty_orbital": {"eV": 6.97, "percent_on_the_guest": 33}}, "-2": {"nearest_atoms_Å": {"N": [2.53, 2.88, 2.88, 2.88, 2.89, 2.89, 2.89, 3.09, 3.09], "Si": [2.55, 2.55, 2.55]}, "largest_move_of_a_host_atom_Å": 0.27, "the_cell's_moment_μB": 1, "moment_on_the_guest_μB": 0.55, "highest_filled_orbital": {"eV": 3.31, "percent_on_the_guest": 52}, "lowest_empty_orbital": {"eV": 6.17, "percent_on_the_guest": 46}}, "-3": {"nearest_atoms_Å": {"Si": [2.29, 2.34, 2.49], "N": [2.7, 2.74, 2.76, 2.79]}, "largest_move_of_a_host_atom_Å": 0.71, "the_cell's_moment_μB": 0, "highest_filled_orbital": {"eV": 3.28, "percent_on_the_guest": 49}, "lowest_empty_orbital": {"eV": 6.98, "percent_on_the_guest": 9}}, "-5": {"nearest_atoms_Å": {"Si": [2.34, 2.37, 2.5], "N": [2.79, 2.8, 2.82, 2.86]}, "largest_move_of_a_host_atom_Å": 0.67, "the_cell's_moment_μB": 0, "highest_filled_orbital": {"eV": 3.58, "percent_on_the_guest": 46}, "lowest_empty_orbital": {"eV": 7.24, "percent_on_the_guest": 6}}}}}, "structure": {"host": {"relaxed_in": "r²SCAN", "relaxed_by": "our DFT code", "cell": {"a": 7.753, "c": 5.62}, "sites": [["Si", "6c", 0.082, 0.5124, 0], ["Si", "6c", 0.0863, 0.8328, 0.2922], ["N", "2a", 0, 0, 0.2929], ["N", "2b", "1/3", "2/3", 0.9444], ["N", "6c", 0.0034, 0.6852, 0.0387], ["N", "6c", 0.0456, 0.3902, 0.2727]], "starting_structure": "a calculated one from the Materials Project"}, "defect_in_r²SCAN": {"supercell_vectors_Å": [[3.876, -6.714, 5.62], [-7.753, 0.0, 5.62], [-3.876, -6.714, -5.62]], "the_16_nearest_atoms_from_the_guest_by_charge_Å": {"+3": [["N", 0.06, -0.04, 2.0], ["N", -2.45, 0.05, -0.12], ["N", 1.42, 2.12, -0.12], ["N", 1.27, -2.31, -0.12], ["N", -0.94, 1.86, -1.62], ["N", -1.08, -1.87, -1.63], ["N", 2.23, -0.12, -1.63], ["Si", -0.19, 2.84, -0.38], ["Si", -2.29, -1.71, -0.38], ["N", -0.97, 2.49, 1.16], ["N", -1.61, -2.2, 1.16], ["Si", 2.67, -1.26, -0.38], ["Si", -0.16, 1.73, 2.48], ["N", 2.77, -0.41, 1.16], ["Si", -1.35, -1.12, 2.48], ["Si", 1.71, -0.73, 2.47]], "+2": [["N", 0.2, -0.07, 1.96], ["N", -2.22, 0.01, -0.21], ["N", -0.79, 1.9, -1.77], ["Si", -2.07, -1.78, -0.48], ["N", 1.68, 2.22, -0.27], ["Si", 0.04, 2.77, -0.48], ["N", -0.92, -2.0, -1.77], ["N", -0.76, 2.5, 1.07], ["N", 1.51, -2.45, -0.26], ["N", -1.46, -2.27, 1.09], ["Si", -1.18, -1.18, 2.4], ["Si", 0.03, 1.7, 2.39], ["N", 2.45, -0.15, -1.74], ["Si", -2.31, 1.06, -1.68], ["Si", 1.87, -0.77, 2.36], ["Si", 2.82, -1.31, -0.48]], "+1": [["N", 0.19, -0.18, 1.99], ["N", -2.23, -0.07, -0.22], ["Si", 0.04, 2.51, -0.43], ["N", -0.83, 1.82, -1.83], ["Si", -2.02, -1.85, -0.49], ["N", 1.77, 2.18, -0.3], ["N", -0.77, 2.48, 1.15], ["Si", 0.02, 1.59, 2.39], ["Si", -1.17, -1.29, 2.39], ["N", -0.94, -2.17, -1.81], ["N", -1.46, -2.39, 1.09], ["N", 2.46, -0.26, -1.75], ["Si", -2.32, 0.95, -1.71], ["N", 1.53, -2.62, -0.29], ["Si", 1.85, -0.88, 2.35], ["N", 2.93, -0.57, 1.04]], "0": [["N", 0.0, -0.13, 2.0], ["Si", -0.19, 2.5, -0.46], ["N", -2.74, -0.03, -0.33], ["N", 1.58, 2.31, -0.37], ["N", -1.09, 1.86, -1.85], ["Si", -0.21, 1.63, 2.34], ["Si", -2.27, -1.72, -0.52], ["Si", 2.53, -1.34, -0.52], ["N", 2.27, -0.19, -1.81], ["N", -1.02, 2.5, 1.11], ["N", 1.32, -2.61, -0.34], ["Si", 1.64, -0.82, 2.33], ["Si", -1.4, -1.21, 2.33], ["N", 2.75, -0.54, 1.04], ["N", -1.18, -2.09, -1.83], ["N", -1.7, -2.32, 1.04]], "-1": [["N", 0.0, 0.0, 2.03], ["Si", 2.34, -1.12, -0.46], ["Si", -0.21, 2.6, -0.46], ["Si", -2.15, -1.47, -0.46], ["N", 1.31, -2.57, -0.36], ["N", 1.56, 2.43, -0.36], ["N", -2.88, 0.14, -0.36], ["Si", 1.62, -0.69, 2.34], ["Si", -0.22, 1.75, 2.34], ["Si", -1.41, -1.07, 2.34], ["N", 2.3, -0.03, -1.85], ["N", -1.13, 2.01, -1.85], ["N", -1.18, -1.98, -1.85], ["N", 2.77, -0.4, 1.1], ["N", -1.73, -2.2, 1.1], ["N", -1.05, 2.6, 1.1]], "-2": [["Si", -2.09, -1.44, -0.16], ["Si", -0.2, 2.53, -0.16], ["Si", 2.29, -1.09, -0.16], ["N", 0.0, 0.0, 2.55], ["N", -1.22, -2.07, -1.59], ["N", -1.18, 2.09, -1.59], ["N", -2.88, 0.16, -0.04], ["N", 2.41, -0.02, -1.59], ["N", 1.3, -2.57, -0.04], ["N", 1.58, 2.42, -0.04], ["N", -1.7, -2.18, 1.41], ["N", -1.04, 2.56, 1.41], ["N", 2.74, -0.38, 1.41], ["Si", -1.37, -1.05, 2.67], ["Si", -0.22, 1.71, 2.67], ["Si", 1.6, -0.66, 2.67]], "-3": [["Si", -1.82, -0.86, -1.11], ["Si", -1.61, 1.7, 0.02], ["Si", 0.35, -2.44, -0.01], ["N", -0.55, -2.17, -1.53], ["N", -2.74, 0.25, 0.07], ["N", 0.63, 0.18, 2.7], ["N", -0.66, 2.33, -1.39], ["N", 2.11, -2.16, 0.18], ["N", -0.36, -2.51, 1.65], ["N", -1.12, 2.43, 1.59], ["Si", -0.76, 1.23, -2.75], ["Si", -0.73, 1.24, 2.79], ["N", 0.57, 0.17, -3.11], ["N", 2.89, 0.26, -1.3], ["N", 1.86, 2.6, 0.17], ["Si", 0.36, -1.56, -2.83]]}}}, "notes": {"on all the methods": ["Charges from +3 to −5 were calculated, in a supercell of 84 atoms whose images lie 9.6 Å apart. There, at one mean-value k-point, away from Γ, VASP relaxed 147 defect structures with PBEsol, and then, with r²SCAN, the best at each charge that the defect held. A relaxation stops, often at its first step in the second functional, once it is predicted to gain under 4 meV more in the first or 8 meV in the second (16 after its first step), and that gain is counted. One that runs out of steps may have up to 50 meV left. The size correction (after Kumagai and Oba) uses a static permittivity of 7.6 to 7.8 by axis. Of the structures in PBEsol, 76 began from random places, at charges of +3, +2, +1, 0, −1, −2 and −3. Where PBEsol left other forms near the best there, the lowest few were relaxed in r²SCAN too. Last, 14 in PBEsol began from the best structure of a nearby charge. That stage found no clearly lower state that is counted. Since the first supercell's size can decide between close structures, three more of them, at charges of +3 and −3, were relaxed in r²SCAN in a larger one too. No clearly lower state came of that.", "Only its likeliest places and some random ones were calculated, so a lower one may have been missed.", "A guest that takes a host atom's site, and leaves that atom between the others, can count as this defect too, but the search often misses such forms. The values aren't compared with those of the two as separate defects, which may cost less.", "Only the nearest neighbours are listed, so longer bonds may be left out.", "Every value leaves out spin–orbit coupling, which in r²SCAN hardly changes the host's gap.", "The host was relaxed with its symmetry kept. On a coarser k-mesh that both codes took, VASP's gap with the supercell's PAW files differs from our DFT code's in HSE06 by +0.006 eV (+0.1%), and in DD-RSH-CAM by +0.043 eV (+0.6%). The conduction-band bottom is set by our DFT code's gap, so depths below it from VASP's cells would change by as much against VASP's own.", "DD-RSH-CAM's share of exact exchange comes from the electronic permittivity in r²SCAN, and wasn't made self-consistent. Fitted to the screening in the random-phase approximation on r²SCAN's bands, its inverse range is 1.46 Å⁻¹.", "The search can still miss a lower structure. In 91 settled defects of a random sample, twelve further random starting structures at each charge that they held lowered the least energy at some Fermi level by over 0.1 eV in 11, in r²SCAN's first supercell. The median of those falls was 0.4 eV (17% of the gap), and the largest 1.9 eV. Counting unstable charges too, 27 of 424 states fell by over 0.1 eV. This record's values include no such further random structures.", "To scale any error here, 0.1 eV is 1.6% of this crystal's gap in HSE06. The tests and other runs of ours that the methods' notes cite mostly used earlier builds of the programs."], "on r²SCAN": ["Aligned by the mean electrostatic potential, HSE06's valence-band top lies 0.71 eV below r²SCAN's, and its conduction-band bottom 0.09 eV above r²SCAN's, whose gap is 5.33 eV with the supercell's settings. Unless it is said below, a deep level stays put while those edges move, so its depth changes by that edge's shift.", "With r²SCAN, VASP also relaxed the states that are stable or nearly so in a larger supercell, of 168 atoms whose images lie 13.4 Å apart, and corrected them likewise. That changed their energies by +0.02 eV at +3, +0.01 eV at +2, −0.02 eV at +1, +0.01 eV at 0, +0.05 eV at −1, +0.06 eV at −2 and +0.08 eV at −3. The results include those changes, while the structures and the relaxation that follows a capture are the first cell's. Any other charge takes the change of the nearest one that was repeated. Counting from the valence-band top, the first cell alone gave (+3/+2) at 0.85 eV; (+2/+1) at 2.17 eV; (+1/0) at 2.73 eV; (0/−1) at 3.50 eV; (−1/−2) at 4.96 eV; (−2/−3) at 5.21 eV.", "At a charge of −3, it has 3 Si at 2.30 to 2.47 Å and 4 N at 2.72 to 2.79 Å, and one N atom has moved 0.7 Å away from it. At a charge of −2, with one unpaired electron and 60% of the atoms' spin on one As, it has 3 Si at 2.54 Å and 8 N at 2.55 to 3.10 Å. At a charge of −1, it has 1 N at 2.03 Å. At a charge of 0, with one unpaired electron and 65% of the atoms' spin on one As, it has 1 N at 2.01 Å. At a charge of +1, it has 2 N at 2.00 to 2.24 Å.", "At a charge of +1 the defect can capture an electron from the conduction-band bottom, which frees 3.38 eV. The atoms then move, by 2.7 amu^½ Å in mass-weighted distance, and give 1.38 eV to phonons, so the emission peaks at 2.00 eV. Of that relaxation, 0.23 eV is the correction for the cell's size, mostly for the ions' polarisation beyond it. The motion and its forces are only those within the cell. By the forces that set off that motion, the phonons' mean energy is 63 meV, and so the Huang–Rhys factor is 22. That makes the band 0.69 eV wide at half its height in the cold, and 0.76 eV at 300 K. The two states' parabolas cross 0.73 eV up, which is the classical barrier to capture without light. Any error in HSE06's gap passes into these energies. Stiff modes rule the phonons' mean energy, so the Huang–Rhys factor is a lower bound. The electron is taken from its band's edge, though by this method it first traps itself in this crystal, by 0.35 eV, which would lower the zero-phonon line by as much. In our tests of an earlier version of this method in GaN, emission peaks were 0.15 to 0.9 eV too low, or 4 to 26% of its gap.", "The search stops at a charge of +3, though the defect may have more electrons to lose. So a level may be missing, and the formation energy too high where the Fermi level is low.", "The size correction reaches 3.9 eV in the first supercell, so the energy at a charge of +3, −4 and −5 is less sure. Its structure at a charge of +3 and +2 isn't described here, and may differ by bonds that are broken or made. HSE06 often makes so wide a gap too narrow, by a few tenths of an eV or, in the widest, by over 2 eV, so levels may lie further from one edge or both than is given, and one just inside the true gap may be missed. The edges' error also passes into the formation energies of charged states, and of those with a shallow or localised carrier.", "The chemical potentials rest on energies at 0 K in r²SCAN, by our DFT code, of the elements, the host and any competing phases, each relaxed within its symmetry and searched for lower magnetic states in small cells. Those phases were picked from lists of known and predicted crystals by earlier calculations and learned potentials' estimates, so one may have been missed. Unmeasured cells that seem to be only the host with a little of the guest weren't counted."], "on HSE06": ["Our DFT code then relaxed the perfect cell and ten of the defect's structures in HSE06, on the same lattice. The perfect cell's atoms moved by up to 0.01 Å, which gained 0.01 eV, and the defect's structures were given the same moves beforehand. The valence-band top and the gap of 6.13 eV are HSE06's by our DFT code for the crystal's own cell, whose atoms were relaxed likewise, but on a k-mesh and with its symmetry kept. That hardly changed the gap.", "At each structure's end our DFT code searched for a lower electronic state, with the net spin free. The atoms were held in that search, so it can miss a state that is lower only once they have moved. For the states that count it found none more than 0.03 eV lower.", "At a charge of −5 the defect was also relaxed from the structure and spin that it has in DD-RSH-CAM, which gave the state that counts, whose gain on relaxing is from there.", "With r²SCAN, VASP also relaxed the states that are stable or nearly so in a larger supercell, of 168 atoms whose images lie 13.4 Å apart, and corrected them likewise. That changed their energies by +0.02 eV at +3, +0.01 eV at +2, −0.02 eV at +1, +0.01 eV at 0, +0.05 eV at −1, +0.06 eV at −2 and +0.08 eV at −3. HSE06 wasn't run in that cell, and its energies at those charges are given the same changes. Any other charge takes the change of the nearest one that was repeated.", "As the Fermi level rises through the gap, the defect's charge goes from +3 to +2, then +1, then 0, then −1, then −2, then −3. (+3/+2) lies 0.71 eV above the valence-band top and 5.42 eV below the conduction-band bottom. (+2/+1) lies 1.99 eV above the valence-band top and 4.14 eV below the conduction-band bottom. (+1/0) lies 2.71 eV above the valence-band top and 3.42 eV below the conduction-band bottom. (0/−1) lies 3.41 eV above the valence-band top and 2.73 eV below the conduction-band bottom. (−1/−2) lies 4.94 eV above the valence-band top and 1.19 eV below the conduction-band bottom. (−2/−3) lies 5.06 eV above the valence-band top and 1.07 eV below the conduction-band bottom.", "Counting from the valence-band top, the study from r²SCAN's energies, in the same gap, has (+3/+2) at 0.84 eV; (+2/+1) at 2.14 eV; (+1/0) at 2.75 eV; (0/−1) at 3.54 eV; (−1/−2) at 4.96 eV; (−2/−3) at 5.23 eV.", "At a charge of −3, it has 3 Si at 2.28 to 2.47 Å and 3 N at 2.70 to 2.78 Å, and one N atom has moved 0.7 Å away from it. At a charge of −2, with one unpaired electron and 55% of the atoms' spin on one As, it has 3 Si at 2.54 Å and 7 N at 2.54 to 2.89 Å. At a charge of −1, it has 1 N at 2.02 Å. At a charge of 0, with one unpaired electron and 55% of the atoms' spin on one As, it has 1 N at 1.99 Å. At a charge of +1, it has 2 N at 1.99 to 2.21 Å.", "At a charge of −5 it can rearrange, but the best such structure that was found misses being stable by 0.52 eV where it comes nearest: it has 3 Si at 2.33 to 2.49 Å and 3 N at 2.80 to 2.82 Å.", "The defect's own relaxation in HSE06 gained 0.02 eV at +3, 0.02 eV at +2, 0.01 eV at +1, 0.01 eV at 0, 0.01 eV at −1, 0.01 eV at −2, 0.01 eV at −3, 0.01 eV at −4 and 0.02 eV at −5.", "At a charge of −1 the defect can capture a hole from the valence-band top, which frees 3.41 eV. The atoms then move, by 2.3 amu^½ Å in mass-weighted distance, and give 1.12 eV to phonons, so the emission peaks at 2.28 eV. Of that relaxation, 0.23 eV is the correction for the cell's size, mostly for the ions' polarisation beyond it. The motion and its forces are only those within the cell. By the forces that set off that motion, the phonons' mean energy is 67 meV, and so the Huang–Rhys factor is 17. That makes the band 0.65 eV wide at half its height in the cold, and 0.70 eV at 300 K. The two states' parabolas cross 1.2 eV up, which is the classical barrier to capture without light. Any error in HSE06's gap passes into these energies. Stiff modes rule the phonons' mean energy, so the Huang–Rhys factor is a lower bound. This hybrid's light, as it's calculated here, wasn't checked against measurement.", "The search stops at a charge of +3, though the defect may have more electrons to lose. So a level may be missing where the Fermi level is low.", "The charge −2 is stable by only 0.06 eV, which is within this method's error, so it may not be stable at all. HSE06 often makes so wide a gap too narrow, by a few tenths of an eV or, in the widest, by over 2 eV, so levels may lie further from one edge or both than is given, and one just inside the true gap may be missed."], "on DD-RSH-CAM": ["Our DFT code then relaxed the perfect cell and nine of the defect's structures in DD-RSH-CAM, on the same lattice. The perfect cell's atoms moved by up to 0.02 Å, which gained 0.04 eV, and the defect's structures were given the same moves beforehand. The valence-band top and the gap of 7.26 eV are DD-RSH-CAM's by our DFT code for the crystal's own cell, whose atoms were relaxed likewise, but on a k-mesh and with its symmetry kept. That widened the gap by 0.02 eV. DD-RSH-CAM's share of exact exchange falls from 100% at short range to 25% at long range, which is the inverse of the crystal's electronic permittivity, and is half way between at 0.3 Å.", "At each structure's end our DFT code searched for a lower electronic state, with the net spin free. The atoms were held in that search, so it can miss a state that is lower only once they have moved. For the states that count it found none more than 0.03 eV lower.", "With r²SCAN, VASP also relaxed the states that are stable or nearly so in a larger supercell, of 168 atoms whose images lie 13.4 Å apart, and corrected them likewise. That changed their energies by +0.02 eV at +3, +0.01 eV at +2, −0.02 eV at +1, +0.01 eV at 0, +0.05 eV at −1, +0.06 eV at −2 and +0.08 eV at −3. DD-RSH-CAM wasn't run in that cell, and its energies at those charges are given the same changes. Any other charge takes the change of the nearest one that was repeated.", "As the Fermi level rises through the gap, the defect's charge goes from +3 to +2, then +1, then 0, then −1, then −2, then −3, then −5. (+3/+2) lies 1.21 eV above the valence-band top and 6.05 eV below the conduction-band bottom. (+2/+1) lies 2.64 eV above the valence-band top and 4.62 eV below the conduction-band bottom. (+1/0) lies 3.32 eV above the valence-band top and 3.94 eV below the conduction-band bottom. (0/−1) lies 4.11 eV above the valence-band top and 3.15 eV below the conduction-band bottom. (−1/−2) lies 5.68 eV above the valence-band top and 1.58 eV below the conduction-band bottom. (−2/−3) lies 5.80 eV above the valence-band top and 1.46 eV below the conduction-band bottom. (−3/−5) lies 7.14 eV above the valence-band top and 0.12 eV below the conduction-band bottom. It takes more than one electron at once (negative U), and there the charge −4 lies 0.23 eV higher.", "Counting from the valence-band top, the study from r²SCAN's energies, in HSE06's gap of 6.1 eV, has (+3/+2) at 0.84 eV; (+2/+1) at 2.14 eV; (+1/0) at 2.75 eV; (0/−1) at 3.54 eV; (−1/−2) at 4.96 eV; (−2/−3) at 5.23 eV. That puts (+3/+2) 5.29 eV, (+2/+1) 3.99 eV, (+1/0) 3.38 eV, (0/−1) 2.59 eV, (−1/−2) 1.17 eV and (−2/−3) 0.90 eV below HSE06's conduction-band bottom.", "At a charge of −3, it has 3 Si at 2.29 to 2.49 Å and 3 N at 2.70 to 2.76 Å, and one N atom has moved 0.7 Å away from it. At a charge of −2, with one unpaired electron and 56% of the atoms' spin on one As, it has 7 N at 2.53 to 2.89 Å and 3 Si at 2.55 Å. At a charge of −1, it has 1 N at 2.01 Å. At a charge of −5, it has 3 Si at 2.34 to 2.50 Å and 3 N at 2.80 Å. At a charge of 0, with one unpaired electron and 57% of the atoms' spin on one As, it has 1 N at 1.98 Å.", "The defect's own relaxation in DD-RSH-CAM gained 0.07 eV at +3, 0.04 eV at +2, 0.03 eV at +1, 0.02 eV at 0, 0.02 eV at −1, 0.02 eV at −2, 0.02 eV at −3, 0.02 eV at −4 and 0.12 eV at −5.", "At a charge of +1 the defect can capture an electron from the conduction-band bottom, which frees 3.94 eV. The atoms then move, by 2.8 amu^½ Å in mass-weighted distance, and give 1.55 eV to phonons, so the emission peaks at 2.40 eV. Of that relaxation, 0.23 eV is the correction for the cell's size, mostly for the ions' polarisation beyond it. The motion and its forces are only those within the cell. By the forces that set off that motion, the phonons' mean energy is 64 meV, and so the Huang–Rhys factor is 24. That makes the band 0.74 eV wide at half its height in the cold, and 0.80 eV at 300 K. The two states' parabolas cross 0.93 eV up, which is the classical barrier to capture without light. Any error in DD-RSH-CAM's gap passes into these energies. Stiff modes rule the phonons' mean energy, so the Huang–Rhys factor is a lower bound. This hybrid's light, as it's calculated here, wasn't checked against measurement.", "That near the conduction-band bottom, and at so high a charge, (−3/−5) may not lie in the gap at all, given the error of the correction for the cell's size. At a charge of −5 the correction for the cell's size is 5.2 eV. It takes the charge as a point, and hasn't been tested here at so high a charge, so what rests on that state is less sure than usual. The search stops at a charge of +3, though the defect may have more electrons to lose. So a level may be missing where the Fermi level is low.", "The charge −2 is stable by only 0.06 eV, which is within this method's error, so it may not be stable at all. In the study in r²SCAN, the last electron at a charge of −5 is bound hardly more deeply, if at all, than one that traps itself in the perfect crystal, which gains 0.35 eV with its self-interaction avoided. So it may belong or pass to the host, and that charge may not be stable."]}, "run_times": ["HSE06 single point, with a search for lower states, in our DFT code, 2 runs (84 to 85 atoms): 182 to 3,934 s each on 8 vCPUs (AMD EPYC, Intel Xeon).", "HSE06 relaxation, with a search for lower states, in our DFT code, 12 runs (84 to 85 atoms): 106 to 2,057 s each on 8 vCPUs (AMD EPYC, Intel Xeon).", "HSE06 band edges of the host in our DFT code (28 atoms): 16 s on 16 vCPUs (AMD EPYC).", "HSE06 relaxation of the host's own cell in our DFT code (28 atoms): 45 s on 8 vCPUs (AMD EPYC).", "HSE06 band edges of the host in our DFT code (28 atoms): 135 s on 8 vCPUs (Intel Xeon).", "DD-RSH-CAM single point, with a search for lower states, in our DFT code, 2 runs (84 to 85 atoms): 237 to 481 s each on 8 vCPUs (AMD EPYC, Intel Xeon).", "DD-RSH-CAM relaxation, with a search for lower states, in our DFT code, 10 runs (84 to 85 atoms): 117 to 3,488 s each on 8 vCPUs (AMD EPYC, Intel Xeon).", "DD-RSH-CAM band edges of the host in our DFT code (28 atoms): 34 s on 16 vCPUs (AMD EPYC).", "DD-RSH-CAM relaxation of the host's own cell in our DFT code (28 atoms): 90 s on 8 vCPUs (AMD EPYC).", "DD-RSH-CAM band edges of the host in our DFT code (28 atoms): 92 s on 8 vCPUs (AMD EPYC).", "HSE06 single point of a reference in our DFT code (2 atoms): 65 s on 8 vCPUs (AMD EPYC).", "r²SCAN single point, with a search for lower states, in our DFT code, 8 runs (84 to 85 atoms): 33 to 206 s each on 8 vCPUs (AMD EPYC, Intel Xeon).", "r²SCAN single point of a reference in our DFT code (2 atoms): 7 s on 8 vCPUs (AMD EPYC).", "G₀W₀ of the host in our DFT code (28 atoms): 11 s on 16 vCPUs (AMD EPYC).", "G₀W₀ of a doped supercell in our DFT code, 4 runs (85 atoms): 52 to 130 s each on 16 vCPUs (AMD EPYC, Intel Xeon)."]}